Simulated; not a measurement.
{"compound": "CdZr2(OiPr)9I", "formula": "C27H63CdIO9Zr2", "g_per_mol": 953.6, "ligands_with_charges_guessed_from_their_bond_lengths": {"OiPr": "CC(C)[O-], bound 4 by 1 O, 3 by 1 O to 2 metal atoms, 2 by 1 O to 3 metal atoms", "I": "[I-], bound by 1 I"}, "crystal": "The start is a measured structure (at 293 K, Michael Veith et al., 1996, doi:10.1021/ja953255z; COD 4117105). As it's used here, it's in P-1 and is made of molecules, with 2 C27H63CdIO9Zr2 in a primitive cell.", "method": "Plane-wave PAW DFT in VASP 6.6.1, at 520 eV, without spin–orbit coupling. rev-vdW-DF2 relaxed the crystal, with its cell and in its starting symmetry unless a mode at Γ proved clearly unstable, and the free molecule. r²SCAN-D4, r²SCAN+rVV10 and, in all but the dearest crystals, PBE0-D4 are single points on those structures. The compound is taken to stay this crystal and to evaporate whole: melting, other crystal forms, the loss of a ligand and decomposition weren't calculated, so a value doesn't show that it can be sublimed. Each molecule is in a cube that keeps it over 9 Å from its images, with a dipole correction. The crystal's k-mesh is 2×2×1 for its energies, in a primitive cell of 9.4×11.1×20.5 Å, and repeats over at least 10.5 Å for its relaxation. PBE0's exact exchange is cut off at 7 Å in both phases. No larger or smaller molecule was tried in the vapour. Its vibrations weren't calculated, so it has no vapour pressure, and the crystal's stability is untested.", "known_errors": ["In a check against measurements, rev-vdW-DF2 met our marks for enthalpies and temperatures, but missed our mark for changes between like compounds. They're mostly halides, carbonyls, cyclopentadienyls and β-diketonates, with no amide or alkoxide. Some vibrations, single points and gases' shapes were redone after its first scores.", "On 69 measured crystals the enthalpy's mean error was 13% in rev-vdW-DF2, 13% in r²SCAN-D4, 19% in r²SCAN+rVV10 and 11% in PBE0-D4, with biases of +8%, +3%, +17% and +3%. Part of that is the measurements', as two of one compound differ by 13% on average, in the 39 that have several. In rev-vdW-DF2 the change between 92 like pairs was off by 14 kJ/mol (81% of its mean size), with the right sign in 40 of the 53 changes of 10 kJ/mol or more.", "On 29, the kelvins at which a measured pressure is reached were off by 8%, 12%, 8% and 12%, in that order of methods, and the pressures by a mean 1.0, 1.6, 1.0 and 1.7 powers of ten. For the 16 metal-organics, hypothetical packings included, log10 of the calculated pressure over the measured one averaged +1.2, +1.9, +0.1 and +2.4, and 9 M(acac)3's entropies of sublimation were 12 to 20% too high, which r²SCAN+rVV10's high enthalpies offset.", "Hypothetical packings were off by 24% in 25 enthalpies and 15% in 6 temperatures, in rev-vdW-DF2. The worst temperature, ZrBr4's, was off by -44%.", "A second DFT program, our DFT code, repeated 44 early crystals' static energies on the same structures. It differed by a mean 1.5% in r²SCAN+rVV10, but was always lower in rev-vdW-DF2: by 4 to 7% for compounds with carbon, and by up to 18% for halides.", "In small crystals, 680 eV (six tested) or finer grids (five) moved the static energies by 0.6% at most. Another 3 Å on the least vacuum and the mesh's least repeat (eleven) moved them by up to 0.3%, or 2% in SbI3. A larger cell for the vibrations moved six crystals' entropies by up to 1.6%, and their lowest optical modes by up to 7%, but in 39 whose first cell had forces of over 0.04 eV/Å it moved the entropy by up to 6%, and in 17 of those a low mode by 10 to 58%. ", "For a random 30 early molecules of over 35 atoms, a longer search of the gas's shapes, from another seed, gained at most 0.6 kJ/mol (0.3% of the static energy). "], "spin": {"net_unpaired_electrons": "0", "about": "No other spin of the crystal's own molecule was calculated."}, "sublimation": [{"change": "CdZr2(OiPr)9I, crystal → CdZr2(OiPr)9I, gas", "static_energy_kJ_per_mol": {"rev-vdW-DF2": 175.2, "r²SCAN-D4": 149.4, "r²SCAN+rVV10": 181.1, "PBE0-D4": 143.7, "range": "37.4 kJ/mol, 23% of their mean size"}, "enthalpy_at_298_K_kJ_per_mol_guessed_as_2RT_less": {"rev-vdW-DF2": 170.3, "r²SCAN-D4": 144.4, "r²SCAN+rVV10": 176.1, "PBE0-D4": 138.7, "range": "37.4 kJ/mol, 24% of their mean size"}}], "parts_of_the_first_static_energy_kJ_per_mol": {"parting_the_rigid_molecules_in_rev-vdW-DF2": 185.6, "their_relaxing_in_the_gas_in_rev-vdW-DF2": -10.3, "the_D4_term_of_r²SCAN-D4": 107.5, "the_D4_term_of_PBE0-D4": 169.5}, "in_rev-vdW-DF2": {"mean_bonds_Å": {"measured": {"Cd–I": 2.637, "Zr–O": 2.104, "Cd–O": 2.339, "Cd to Zr (bridged, and perhaps no bond)": 3.303, "Zr to Zr (bridged, and perhaps no bond)": 3.332}, "relaxed_crystal": {"Cd–I": 2.698, "Zr–O": 2.125, "Cd–O": 2.364, "Cd to Zr (bridged, and perhaps no bond)": 3.349, "Zr to Zr (bridged, and perhaps no bond)": 3.343}, "gas": {"Cd–I": 2.669, "Zr–O": 2.123, "Cd–O": 2.376, "Cd to Zr (bridged, and perhaps no bond)": 3.342, "Zr to Zr (bridged, and perhaps no bond)": 3.334}}, "crystal": {"density_g_per_cm3": 1.622, "short_contacts_between_molecules_Å": {"H···H": 2.17, "C···H": 2.82, "I···H": 3.15}, "space_group": "P-1", "hall_symbol": "-P 1", "cell_Å_and_degrees": [9.412, 11.054, 20.501, 96.629, 98.244, 110.004], "fractional_sites": "I 0.5539 0.8424 0.1632; Cd 0.8176 0.0509 0.2095; Zr 0.1171 0.2157 0.3350; Zr 0.0973 0.3197 0.1884; O 0.2724 0.1441 0.3657; O 0.1135 0.3181 0.4185; O 0.0726 0.4858 0.1819; O 0.2302 0.3171 0.1244; O 0.9187 0.0505 0.3232; O 0.8869 0.1890 0.1316; O 0.2497 0.3711 0.2869; O 0.0875 0.1288 0.2244; O 0.9440 0.2701 0.2673; C 0.4949 0.1859 0.4513; C 0.3096 0.9553 0.4025; C 0.2701 0.4106 0.5284; C 0.9822 0.2829 0.5105; C 0.1091 0.6081 0.0926; C 0.9061 0.6071 0.1616; C 0.2086 0.2906 0.0047; C 0.4562 0.4366 0.0832; C 0.8727 0.8219 0.3250; C 0.7260 0.9396 0.3840; C 0.7672 0.0566 0.0216; C 0.6521 0.2077 0.0760; C 0.5012 0.5055 0.2701; C 0.3642 0.5934 0.3502; C 0.3331 0.1093 0.2104; C 0.0831 0.9674 0.1329; C 0.9356 0.4751 0.3231; C 0.7215 0.2597 0.3166; C 0.3859 0.0936 0.3891; C 0.1126 0.3758 0.4834; C 0.0663 0.6024 0.1615; C 0.3135 0.3120 0.0723; C 0.8788 0.9509 0.3633; C 0.8002 0.1860 0.0674; C 0.3936 0.4737 0.3197; C 0.1603 0.0383 0.2040; C 0.8438 0.3399 0.2815; H 0.5472 0.2852 0.4406; H 0.5881 0.1514 0.4689; H 0.4312 0.1911 0.4920; H 0.2331 0.8902 0.3567; H 0.2406 0.9560 0.4417; H 0.3976 0.9146 0.4193; H 0.3615 0.4740 0.5061; H 0.2938 0.3211 0.5342; H 0.2743 0.4625 0.5783; H 0.8704 0.2619 0.4774; H 0.9770 0.3246 0.5611; H 0.0002 0.1897 0.5126; H 0.2245 0.6036 0.0940; H 0.1087 0.6985 0.0752; H 0.0248 0.5238 0.0563; H 0.8752 0.5979 0.2111; H 0.8195 0.5263 0.1241; H 0.9008 0.6998 0.1490; H 0.1047 0.2019 0.9984; H 0.2693 0.2793 0.9635; H 0.1726 0.3750 0.0009; H 0.5313 0.4506 0.1320; H 0.4227 0.5227 0.0820; H 0.5230 0.4318 0.0437; H 0.9836 0.8333 0.3098; H 0.7814 0.7894 0.2796; H 0.8485 0.7455 0.3563; H 0.6965 0.8673 0.4175; H 0.6324 0.9082 0.3394; H 0.7332 0.0344 0.4107; H 0.8751 0.0422 0.0158; H 0.6962 0.9746 0.0428; H 0.7036 0.0544 0.9716; H 0.6782 0.3001 0.1104; H 0.5777 0.1266 0.0968; H 0.5876 0.2115 0.0274; H 0.5162 0.4167 0.2470; H 0.6149 0.5777 0.2953; H 0.4542 0.5479 0.2300; H 0.2860 0.5678 0.3857; H 0.3121 0.6333 0.3104; H 0.4735 0.6703 0.3769; H 0.3843 0.1666 0.2610; H 0.3559 0.1762 0.1740; H 0.3888 0.0378 0.2007; H 0.1356 0.8967 0.1169; H 0.9586 0.9135 0.1288; H 0.0972 0.0381 0.0983; H 0.0265 0.5313 0.2985; H 0.9889 0.4661 0.3729; H 0.8581 0.5292 0.3295; H 0.6525 0.1627 0.2860; H 0.6418 0.3102 0.3262; H 0.7763 0.2450 0.3647; H 0.4527 0.0884 0.3492; H 0.0907 0.4677 0.4798; H 0.1529 0.6863 0.1982; H 0.3506 0.2271 0.0741; H 0.9703 0.9807 0.4092; H 0.8719 0.2673 0.0453; H 0.4456 0.4350 0.3605; H 0.1413 0.9665 0.2385; H 0.7870 0.3511 0.2325"}, "gas": {"CdZr2(OiPr)9I": {"search": "The learned potential OrbMol-v2 relaxed 56 shaken starts, with any groups turned, and no other isomer tried. DFT relaxed the shape that it has in the crystal's start, and the potential's lowest. The second ended lower, by 1.5 kJ/mol.", "ligand_atoms_at_bonding_distance": "Cd has 1 I and 4 O; Zr has 6 O (×2)", "dipole_D": 6.03, "structure_Å": "I 3.847 -0.837 2.089; Cd 1.565 -0.339 0.797; Zr -1.206 -1.455 -0.692; Zr -0.715 1.824 -0.348; O -2.616 -2.371 0.289; O -1.350 -2.319 -2.431; O -0.559 2.944 -1.931; O -1.663 3.036 0.847; O 0.447 -2.357 0.164; O 1.194 1.984 0.443; O -2.237 0.433 -1.092; O -0.744 0.023 1.042; O 0.407 0.018 -1.254; C -4.995 -2.695 0.383; C -3.371 -4.574 0.884; C -3.082 -3.481 -3.625; C -0.726 -4.404 -3.443; C -1.400 5.065 -2.685; C 0.948 4.282 -3.239; C -1.231 5.233 1.728; C -3.588 4.394 1.345; C 0.580 -3.818 2.092; C 2.008 -4.197 0.032; C 2.311 3.212 2.205; C 3.333 2.973 -0.099; C -4.358 1.601 -1.173; C -3.218 0.808 -3.290; C -2.793 0.244 2.367; C -0.514 0.629 3.384; C 0.495 0.256 -3.690; C 2.266 -1.025 -2.435; C -3.637 -3.073 0.969; C -1.593 -3.152 -3.546; C -0.502 3.871 -2.996; C -2.159 4.021 1.732; C 0.667 -3.714 0.573; C 2.045 3.107 0.707; C -3.481 0.533 -1.814; C -1.322 -0.156 2.359; C 1.291 0.146 -2.396; H -5.159 -1.609 0.453; H -5.810 -3.203 0.921; H -5.041 -2.986 -0.679; H -3.383 -4.900 -0.169; H -4.139 -5.140 1.434; H -2.387 -4.817 1.312; H -3.678 -2.558 -3.685; H -3.391 -4.037 -2.725; H -3.302 -4.097 -4.511; H 0.338 -4.131 -3.374; H -0.864 -5.052 -4.323; H -0.997 -4.974 -2.540; H -2.431 4.732 -2.492; H -1.413 5.776 -3.526; H -1.032 5.589 -1.789; H 1.568 3.399 -3.456; H 1.353 4.780 -2.344; H 1.021 4.976 -4.091; H -0.209 4.941 2.008; H -1.583 5.996 2.440; H -1.203 5.681 0.721; H -3.998 5.138 2.046; H -4.240 3.509 1.357; H -3.603 4.824 0.330; H -0.400 -3.462 2.447; H 1.369 -3.207 2.560; H 0.710 -4.861 2.423; H 2.180 -5.252 0.302; H 2.828 -3.593 0.452; H 2.035 -4.111 -1.065; H 1.366 3.291 2.763; H 2.851 2.319 2.559; H 2.923 4.100 2.431; H 3.109 2.900 -1.174; H 3.882 2.069 0.211; H 3.987 3.845 0.060; H -5.333 1.658 -1.681; H -3.870 2.587 -1.244; H -4.528 1.377 -0.109; H -2.578 0.024 -3.721; H -2.713 1.780 -3.410; H -4.166 0.835 -3.851; H -3.348 -0.304 1.593; H -2.899 1.323 2.178; H -3.240 0.013 3.348; H -0.929 0.484 4.394; H 0.540 0.302 3.405; H -0.537 1.704 3.144; H -0.221 1.087 -3.634; H -0.058 -0.677 -3.878; H 1.177 0.437 -4.537; H 2.882 -1.076 -1.521; H 2.951 -0.920 -3.292; H 1.718 -1.975 -2.534; H -3.611 -2.768 2.037; H -1.303 -2.592 -4.462; H -0.884 3.366 -3.910; H -2.172 3.587 2.755; H -0.139 -4.336 0.128; H 1.510 4.021 0.372; H -3.989 -0.448 -1.718; H -1.247 -1.238 2.592; H 1.860 1.084 -2.243"}}}, "run_times": ["r²SCAN single point on a molecule, to choose its spin, in VASP (103 atoms): 118 s on 32 vCPUs (Intel Xeon).", "rev-vdW-DF2 relaxation of a crystal and its cell in VASP (206 atoms): 3,241 s on 32 vCPUs (AMD EPYC).", "single points on a crystal, up to r²SCAN+rVV10, in VASP (206 atoms): 1,068 s on 32 vCPUs (AMD EPYC).", "single points on a crystal, up to PBE0, in VASP (206 atoms): 6,575 s on 32 vCPUs (AMD EPYC).", "rev-vdW-DF2 single point on a molecule in its crystal's shape, in VASP (103 atoms): 272 s on 32 vCPUs (Intel Xeon).", "a search of a molecule's shapes, with the learned potential OrbMol-v2 (103 atoms): 1,106 s on 8 vCPUs (AMD EPYC).", "rev-vdW-DF2 relaxation of a molecule in VASP, 2 runs (103 atoms): 1,682 to 4,746 s each on 32 vCPUs (Intel Xeon).", "single points on a molecule, up to r²SCAN+rVV10, in VASP (103 atoms): 787 s on 32 vCPUs (Intel Xeon).", "single points on a molecule, up to PBE0, in VASP (103 atoms): 2,829 s on 32 vCPUs (Intel Xeon)."]}